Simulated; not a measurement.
{"formula": "AgIn5Se8", "space_group": "P-42m", "property": "band gap under pressure", "method": {"name": "r²SCAN+rVV10, from cells of slightly less and more volume with the shape and atoms relaxed, at 0 K", "program": "dft", "known_error": "In our tests of r²SCAN on nine mostly stiff crystals without moments, the gap's dE/d ln V was on average 1.0 eV from the measured one and its dE/dP 7 meV per GPa, though a soft crystal's error per GPa can be many times that."}, "notes": ["The remaining notes are on the crystal's structure and ground state.", "A real form can lie above another if it is made at high pressure or temperature. DFT can also misrank two forms, as r²SCAN puts rutile above anatase, and hcp Co above bcc.", "r²SCAN+rVV10 puts Cu's and Ag's filled d levels too high, so such a compound's gap is typically 0.6 to 1.1 eV too narrow, and can close."], "caution": "Some of these results are doubtful; see the notes after them.", "structure": {"cell": {"a": 5.799, "c": 11.761}, "sites": [["Ag", "1a", 0, 0, 0], ["In", "1b", 0.5, 0.5, 0.5], ["In", "4m", 0, 0.5, 0.2453], ["Se", "4n", 0.225, 0.225, 0.3883], ["Se", "4n", 0.2754, 0.2754, 0.8836]], "relaxed_in": "r²SCAN+rVV10", "starting_structure": "a measured one from the Crystallography Open Database"}, "values": {"gap_slope_with_pressure_meV_per_GPa": 26.8, "gap_slope_with_log_volume_eV": -0.9, "least_direct_gap_slope_with_log_volume_eV": -0.13, "hydrostatic_bulk_modulus_GPa": 33.4}, "ground_state": {"method": "r²SCAN+rVV10", "program": "dft", "energy_above_hull_meV_per_atom": 6, "band_gap_eV": 0.64, "magnetic_order": "none"}, "notes_on_the_results": {"notes": ["With 2% less and more volume (steps of 0.02 in ln V), and the shape and atoms relaxed, the pressure changes by +0.71 and −0.63 GPa, which is a bulk modulus of 33.4 GPa. Each 1% of volume changes a by 0.25% and c by 0.51%.", "The r²SCAN+rVV10 gap changes by +19 meV when squeezed and by −17 meV when stretched, so dE/d ln V is −0.90 eV and dE/dP is 26.8 meV per GPa.", "The least direct gap changes by +3 meV when squeezed and by −2 meV when stretched, so its dE/d ln V is −0.13 eV and its dE/dP is 3.9 meV per GPa.", "A slope of under 1 eV in the volume is within the method's error, so even its sign is unsure.", "The remaining notes are on the crystal's structure and ground state.", "The crystal lies 6 meV per atom above another structure of this formula, one built by analogy with a form of AgIn₅S₈, in space group F-43m."]}, "run_times": {"this_property": ["r²SCAN+rVV10 relaxation in a fixed cell, 5 runs (14 atoms, 100 k-points): from 13 s (1 step) to 59 s (4 steps) on 16 vCPUs, summing to 2.5 min.", "r²SCAN+rVV10 single point with band energies, 3 runs (14 atoms, 64 k-points, bands at 47 k-points): 14 to 17 s each on 16 vCPUs (AMD EPYC), summing to 47 s.", "Together these used 52 vCPU-minutes."]}}